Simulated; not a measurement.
{"material": "amorphous Hf₈₃Ti₉Zr₈ oxide", "nominal_atomic_percent": {"Hf": 27.67, "O": 66.67, "Ti": 3.0, "Zr": 2.67}, "how_its_cells_were_made": "The learned potential PET-MAD-S 1.6 cooled 6 melts of about 100 atoms (starting temperature 4100 to 4400 K) at 90 to 290 K/ps, with its pressure corrected to DFT's, to 45% of their starting temperature, and then to 300 K in a few ps. VASP, in r²SCAN+rVV10 without spin, then relaxed each glass's atoms and volume at 0 K. Springs kept the hot anions from pairing. So fast a quench leaves more disorder than a real glass has, and the composition may really crystallise or unmix.", "cell": "Number 5 of 6. One cell's values scatter about the glass's.", "atoms_in_the_cell": {"Hf": 28, "O": 66, "Ti": 3, "Zr": 2}, "structure": {"method": "A learned potential's quench, last relaxed in r²SCAN+rVV10 by our DFT code.", "cubic_cell_side_angstrom": 10.697, "positions_angstrom": {"Hf": [[2.86, 6.39, 2.53], [10.17, 7.1, 0.76], [5.12, 1.87, 9.46], [5.4, 7.39, 5.37], [7.61, 9.23, 0.01], [2.2, 9.3, 0.09], [2.39, 2.84, 4.09], [10.58, 5.45, 8.56], [6.44, 2.95, 4.58], [9.64, 10.44, 5.51], [4.27, 4.24, 6.53], [4.29, 6.71, 10.39], [2.47, 8.98, 4.56], [0.54, 8.5, 7.77], [2.25, 0.29, 7.09], [7.55, 5.36, 10.14], [8.16, 5.2, 6.25], [5.26, 0.55, 6.17], [8.3, 7.31, 3.56], [7.43, 10.51, 3.09], [7.72, 2.37, 0.95], [0.18, 1.03, 9.74], [5.08, 9.33, 8.93], [0.55, 10.57, 2.51], [4.73, 3.69, 1.71], [7.99, 1.13, 8.63], [4.26, 0.38, 1.88], [9.57, 2.59, 3.74]], "O": [[4.48, 5.71, 1.43], [8.54, 5.29, 8.29], [10.14, 4.35, 6.56], [3.94, 7.69, 3.97], [2.56, 4.5, 5.35], [10.0, 5.12, 10.53], [4.4, 6.22, 6.5], [3.78, 2.93, 10.66], [6.22, 1.64, 7.56], [6.55, 6.62, 3.92], [6.95, 2.76, 9.62], [0.28, 10.51, 6.98], [2.79, 5.38, 9.82], [3.84, 10.52, 10.67], [9.33, 6.21, 2.3], [9.45, 0.44, 3.42], [2.63, 4.26, 2.47], [1.58, 1.73, 8.42], [7.54, 2.09, 3.0], [5.6, 9.16, 6.55], [9.47, 3.23, 1.81], [7.05, 8.62, 8.63], [9.13, 10.21, 9.54], [1.09, 3.03, 10.63], [8.14, 8.73, 2.05], [4.1, 0.32, 8.06], [0.39, 4.08, 3.84], [2.56, 10.05, 2.67], [9.4, 6.34, 5.03], [8.1, 9.15, 4.66], [6.8, 4.26, 1.0], [5.66, 8.41, 10.67], [1.14, 6.09, 1.47], [9.74, 2.05, 8.09], [5.52, 10.02, 2.85], [1.17, 0.43, 0.65], [6.36, 0.12, 9.63], [6.31, 4.27, 6.24], [3.77, 2.03, 2.85], [3.06, 7.77, 1.1], [8.27, 3.83, 4.72], [1.35, 9.92, 9.07], [7.18, 7.0, 6.41], [9.17, 1.86, 10.38], [3.99, 3.27, 8.23], [7.7, 0.26, 1.14], [9.9, 1.77, 5.57], [4.51, 2.45, 5.49], [5.32, 4.08, 3.53], [1.53, 7.06, 4.07], [1.25, 4.09, 8.08], [3.42, 8.23, 9.25], [6.65, 0.85, 4.83], [1.75, 1.95, 5.9], [0.24, 7.34, 9.44], [0.41, 8.83, 1.27], [0.76, 6.59, 7.04], [3.44, 10.65, 5.36], [5.82, 5.84, 9.46], [2.19, 8.88, 6.59], [8.08, 10.63, 6.92], [0.55, 9.62, 4.37], [8.26, 7.2, 10.58], [5.61, 1.81, 1.03], [9.49, 8.47, 6.82], [0.92, 1.82, 3.07]], "Ti": [[2.51, 3.66, 9.48], [0.32, 2.67, 6.99], [7.69, 8.73, 6.98]], "Zr": [[0.66, 5.67, 5.21], [0.52, 4.15, 1.48]]}}, "density": {"method": "The volume that VASP's r²SCAN+rVV10 gave after the learned potential's quench.", "known_error": "It was 4% from the measured density (root mean square) in 45 oxide glasses and dense films.", "g_per_cm3": 8.66}, "thermal_conductivity": {"method": "Calculated by the harmonic theory of Allen and Feldman, in r²SCAN+rVV10 without spin, by our plane-wave PAW DFT code. That relaxed the cell's atoms again at its volume, to 0.003 eV/Å, and found its force constants by perturbation theory, at 500 eV and Γ. They were interpolated to 4×4×4 wavevectors, with the long-ranged forces of the Born charges. A mode's diffusivity sums its couplings to the others by the heat flux, and we gave that sum's delta function a Gaussian's standard deviation of 1.1 meV, which is four spacings of the lower half of the modes. The modes have Bose–Einstein statistics, and the structure is frozen at every temperature. Anharmonicity, the long free paths of sound waves, any electrons' heat and a film's interfaces are left out.", "known_error": "It usually reads low, and it failed its check on films. For about 55 bulk oxide glasses at room temperature, it gave a median 0.8 of the measured value, and 0.65 to 1.1 for eight in ten. About a quarter of those were measured as diffusivities, which we multiplied by our own heat capacities. For 19 oxide and nitride films the median was 0.8 too, but that range was 0.5 to 1.6, and it predicted the changes between one laboratory's films no better than assuming none. In–Zn and In–Ga–Zn oxides read 0.45 to 0.75, and no oxide of Hf or Zr could be checked. Other temperatures are nearly unchecked, and the cold values can be much lower still, as Si₃N₄'s was at 100 K.", "at_300_k_w_per_m_k": 0.806, "along_x_y_and_z_at_300_k_w_per_m_k": [0.843, 0.75, 0.826], "by_temperature_w_per_m_k": {"100 K": 0.383, "150 K": 0.535, "200 K": 0.654, "250 K": 0.742, "300 K": 0.806, "400 K": 0.887, "500 K": 0.933, "600 K": 0.961}}, "dielectric_response": {"method": "Perturbation theory in r²SCAN+rVV10 by our DFT code, on a shifted 2×2×2 mesh, with the ions' part from the harmonic modes at Γ. One soft mode can dominate that part in a cell.", "known_error": "These weren't themselves checked against measurements. In 356 oxide cells both constants were a median 2% above those of a method in VASP, whose static constant erred by about 25% against measured oxides. That one was 1.6 to 1.8 times too high for five of nine films with much La or Zr, and only 0.4 to 0.6 of the four highest measured constants, those of Nb₂O₅, SrTa₂O₆, LaLuO₃ and a bismuth borate.", "electronic_dielectric_constant": 4.46, "static_dielectric_constant": 19.9, "mean_born_charges_e": {"Hf": 5.0, "O": -2.51, "Ti": 4.96, "Zr": 5.29}}, "notes_on_the_results": {"remarks": ["3 of the 6 melts showed Bragg peaks at first, and ended amorphous only when cooled again, faster."]}, "run_times": ["r²SCAN+rVV10 relaxation, perturbation theory with a field and Allen–Feldman sums in our DFT code (99 atoms): 828 s on 16 vCPUs (AMD EPYC)."]}